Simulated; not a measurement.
{"formula": "SnO2", "space_group": "P4_2/mnm", "property": "point defect", "of": {"defect": "Al on Sn's site"}, "method": {"name": "DD-RSH-CAM supercell at one k-point, with the atoms held where r²SCAN left them after a search in PBEsol, and corrected for its size", "program": "VASP 6.6.1, with our DFT code for the band gap and the permittivities, and pydefect 0.10.1 for the correction", "known_error": "Four deep acceptors' levels were 0.4 to 1.2 eV deeper than measured."}, "notes": ["Charges from +3 to −1 were calculated, in a supercell of 72 atoms whose images lie 9.5 Å apart. There, at one mean-value k-point, away from Γ, VASP relaxed 14 defect structures with PBEsol, and then, with r²SCAN, the best at each charge that the defect held. A relaxation stops, often at its first step in the second functional, once it is predicted to gain under 4 meV more in the first or 8 meV in the second, and that gain is counted. One that runs out of steps may have up to 50 meV left. The size correction (after Kumagai and Oba) uses a static permittivity of 9.6 to 11.9 by axis.", "This Al has no valence electron left to give once the defect's charge is −1, so at +1 the further holes are on the host's atoms, some of which may have formed a new bond. Only the nearest neighbours are listed, so longer bonds may be left out.", "The remaining notes are on the crystal's structure and ground state.", "The gap of an oxide of Zn, Cd, In or tetravalent Sn in r²SCAN is often half the real one."], "caution": "Some of these results are doubtful; see the notes after them.", "values": {"host_band_gap_eV": 4.14, "stable_charges": [2, 1, 0, -1], "transition_levels": [{"charges": "+2/+1", "above_valence_band_eV": 0.32, "below_conduction_band_eV": 3.81}, {"charges": "+1/0", "above_valence_band_eV": 1.42, "below_conduction_band_eV": 2.72}, {"charges": "0/-1", "above_valence_band_eV": 1.99, "below_conduction_band_eV": 2.14}]}, "structure": {"cell": {"a": 4.76, "c": 3.201}, "sites": [["Sn", "2a", 0, 0, 0], ["O", "4f", 0.3059, 0.3059, 0]], "relaxed_in": "r²SCAN", "starting_structure": "a calculated one from the Materials Project"}, "ground_state": {"method": "r²SCAN", "program": "our DFT code", "energy_above_hull_meV_per_atom": 0, "magnetic_order": "none"}, "notes_on_the_results": {"notes": ["VASP then ran DD-RSH-CAM on five of the defect's structures and on the perfect cell, with the atoms held. Those are the states that were stable in r²SCAN or might become so, and the hybrid hasn't tested any other charge. The valence-band top is the perfect cell's highest level, moved by r²SCAN's step from its k-point to the true top, and the gap of 4.1 eV is DD-RSH-CAM's by our DFT code. These values leave out spin–orbit coupling, which hardly changes the ground state's gap. DD-RSH-CAM's share of exact exchange falls from 100% at short range to 24% at long range, which is the inverse of the crystal's electronic permittivity, and is half way between at 0.3 Å.", "As the Fermi level rises through the gap, the defect's charge goes from +2 to +1, then 0, then −1. (+2/+1) lies 0.32 eV above the valence-band top and 3.81 eV below the conduction-band bottom. (+1/0) lies 1.42 eV above the valence-band top and 2.72 eV below the conduction-band bottom. (0/−1) lies 1.99 eV above the valence-band top and 2.14 eV below the conduction-band bottom.", "Counting from the valence-band top, the study from r²SCAN's energies, in HSE06's gap of 2.8 eV, has (+1/0) at 0.00 eV; (0/−1) at 1.11 eV. That puts (+1/0) 2.84 eV and (0/−1) 1.73 eV below HSE06's conduction-band bottom. Not all of that study's levels are settled.", "At a charge of −1, it has 6 O at 1.96 Å, where Sn had 6 O at 2.06 Å. At a charge of 0, with one unpaired electron and 85% of the atoms' spin on one O, it has 6 O at 1.89 to 2.03 Å, where Sn had 6 O at 2.06 Å. At a charge of +1, it has 6 O at 1.82 to 2.05 Å, where Sn had 6 O at 2.06 Å, and lies 0.3 Å off the site, and one O atom has moved 1.0 Å off its site. At a charge of +2, with one unpaired electron and 71% of the atoms' spin on one O, it has 6 O at 1.81 to 2.05 Å, where Sn had 6 O at 2.06 Å, and lies 0.3 Å off the site, and one O atom has moved 1.0 Å off its site.", "At a charge of +2, DD-RSH-CAM leaves a force of 3.9 eV/Å, net of any in the perfect cell, on an atom, so that state might gain up to some tenths of an eV by relaxing.", "In the study in r²SCAN, the last hole at a charge of +2 and +1 is bound hardly more deeply, if at all, than one that traps itself in the perfect crystal, which gains 0.19 eV with its self-interaction avoided. So it may belong or pass to the host, and those charges may not be stable. In our tests on nine oxides of Zn, Cd or main-group metals, DD-RSH-CAM's gap was always wider than the measured one, by 0.7 eV on average. So this gap may be too wide, and levels may lie nearer one edge or both than is given.", "The remaining notes are on the crystal's structure and ground state.", "The crystal's relaxation began in space group Pnnm with 6 atoms in the primitive cell, and ended within 0.03 Å of the higher symmetry of space group P4_2/mnm."]}, "run_times": {"this_property": ["Our DFT code, r²SCAN DFPT permittivity and Born charges with their ground state (6 atoms, 192 k-points, further k-points of its own for the field's response): 25 s on 4 vCPUs (AMD EPYC).", "Our DFT code, RPA@r²SCAN dielectric matrix at one q-point with its ground state (6 atoms, 8 k-points, 651 empty bands, 150 eV screening cutoff): 7 s on 4 vCPUs (AMD EPYC).", "Our DFT code, DD-RSH-CAM single point (6 atoms, 175 k-points): 11 s on 16 vCPUs (AMD EPYC).", "Our DFT code, r²SCAN single point (6 atoms, 175 k-points): 5 s on 4 vCPUs (AMD EPYC).", "Our DFT code, HSE06 single point (6 atoms, 175 k-points): 10 s on 16 vCPUs (AMD EPYC).", "Our DFT code, r²SCAN single point with band energies (6 atoms, 250 k-points, bands at 4 k-points): 5 s on 4 vCPUs (AMD EPYC).", "Our DFT code, r²SCAN DFPT Γ-point phonons, permittivity and Born charges with their ground state (6 atoms, 192 k-points, further k-points of its own for the field's response): 42 s on 4 vCPUs (AMD EPYC).", "pydefect, finite-size charge corrections, 21 runs: 2 to 4 s each on 4 vCPUs, summing to 48 s.", "Its runs, timed or not, include those on the perfect crystal, and the semilocal search for the defect's structures."]}}